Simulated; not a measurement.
{"formula": "Rb2TeSe2", "space_group": "Cmc2_1", "property": "surface energy and band edges", "of": {"face": "(0 1 0)", "termination": "Rb, with Rb at 0.26 Å and 2 Se at 0.92 Å beneath it as cut"}, "method": {"name": "r²SCAN+rVV10 on a slab, with HSE06 for the band edges that are marked so", "program": "dft", "known_error": "In our tests on ten faces, ionisation energies were on average 0.4 eV off in HSE06 and 0.8 in r²SCAN, and up to 1.1 and 1.7 too low (MgO), and seven faces' affinities 0.3 and 0.4 eV off on average, and up to 0.9 and 1.2; the surface energy is untested."}, "notes": ["The cut breaks 12.7 Rb–Se (3.53 to 3.63 Å) and 6.3 Rb–Te (3.54 to 4.05 Å) bonds per nm², for the two new faces together.", "The slab is bare and stoichiometric. A learned potential (PET-OMat) chose its cut and starting positions, from which r²SCAN+rVV10 relaxed it, with its middle held. A reconstruction may have been missed.", "The values leave out spin–orbit coupling.", "The remaining notes are on the crystal's structure and ground state.", "Without spin–orbit coupling, a narrow gap in r²SCAN+rVV10 of a compound of Sb, Te, Hg or Tl can be too wide as well as too narrow."], "values": {"surface_energy_J_per_m2": 0.31, "ionisation_energy_eV": 3.22, "electron_affinity_eV": 2.19, "ionisation_energy_hse06_eV": 3.52, "electron_affinity_hse06_eV": 2.05, "gap_at_face_eV": 1.03, "tensile_surface_stress_averaged_over_directions_N_per_m": 0.1, "outer_atoms_move_out_from_slab_middle_A": {"Rb": -0.2}}, "structure": {"cell": {"a": 7.917, "b": 10.927, "c": 7.972}, "sites": [["Rb", "4a", 0, 0.0767, 0], ["Rb", "4a", 0, 0.3996, 0.2], ["Te", "4a", 0, 0.279, 0.6419], ["Se", "8b", 0.2544, 0.1609, 0.3386]], "relaxed_in": "r²SCAN+rVV10", "starting_structure": "a calculated one from the Materials Cloud three-dimensional crystals database, as copied in the data set Massive Atomic Diversity", "slab": {"atoms": 40, "thickness_A": 21.9, "surface_cell": {"a": 7.92, "b": 7.97, "gamma": 90.0}}}, "ground_state": {"method": "r²SCAN+rVV10", "program": "dft", "energy_above_hull_meV_per_atom": 0, "magnetic_order": "none"}, "notes_on_the_results": {"notes": ["Another cut of this face gives 0.38 J/m²."]}, "run_times": {"this_property": ["The learned potential PET-OMat, first guess at the structure, which DFT may not use (10 atoms): 12 s on 4 vCPUs (AMD EPYC).", "The learned potential PET-OMat, screening and relaxations of candidate slabs, 4 runs (at most 128 atoms): from 41 s (1 face) to 5.6 min (13 faces) on 16 vCPUs (AMD EPYC), summing to 8.4 min.", "r²SCAN+rVV10 relaxation in a fixed cell, 2 runs (9 k-points, cell with vacuum, 5 steps): 66 s (20 atoms) and 84 s (30 atoms) on 16 vCPUs (Intel Xeon).", "r²SCAN+rVV10 single point, 6 runs: from 29 s (10 atoms, 36 k-points) to 85 s (20 atoms, 20 k-points) on 4 vCPUs, summing to 5.0 min.", "r²SCAN+rVV10 single point, 6 runs: from 20 s (30 atoms, 9 k-points, cell with vacuum) to 9.7 min (100 atoms, 30 k-points, cell with vacuum) on 16 vCPUs (Intel Xeon), summing to 22 min.", "r²SCAN+rVV10 single point with band energies, 3 runs (bands at 16 k-points, cell with vacuum): from 41 s (30 atoms, 9 k-points) to 85 s (40 atoms, 16 k-points) on 16 vCPUs (AMD EPYC), summing to 3.3 min.", "r²SCAN+rVV10 single point with band energies (10 atoms, 48 k-points, bands at 1 k-point): 15 s on 4 vCPUs (AMD EPYC).", "HSE06 single point with band energies (10 atoms, 48 k-points, bands at 4 k-points): 67 s on 16 vCPUs (Intel Xeon).", "r²SCAN+rVV10 single point (20 atoms, 4 k-points, cell with vacuum): 29 s on 4 vCPUs (AMD EPYC).", "r²SCAN+rVV10 single point, 6 runs (cell with vacuum): from 21 s (30 atoms, 9 k-points) to 41 s (40 atoms, 16 k-points) on 16 vCPUs (AMD EPYC), summing to 3.1 min.", "HSE06 single point, 3 runs (cell with vacuum): from 30 s (20 atoms, 4 k-points) to 2.8 min (30 atoms, 9 k-points) on 16 vCPUs (AMD EPYC), summing to 5.3 min.", "r²SCAN+rVV10 relaxation in a fixed cell, 4 runs (9 k-points, cell with vacuum): from 29 s (30 atoms, 6 steps) to 36 s (40 atoms, 5 steps) on 16 vCPUs (AMD EPYC), summing to 2.2 min.", "r²SCAN+rVV10 single point with band energies (10 atoms, 3×3×3 k-mesh, bands at 1 k-point): 31 s on 4 vCPUs (Intel Xeon).", "Together these used 13 vCPU-hours.", "These runs were for 6 cuts of its faces together."]}}